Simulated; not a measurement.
{"formula": "Ba2CuPtO6", "space_group": "P-3m1", "property": "relaxed structure and formation energy", "method": {"name": "r²SCAN+U (U = 3 eV on Cu)", "program": "our DFT code", "known_error": "On oxides, oxysalts and halides of mono- and divalent Cu in our tests, each left out of the fit of its elements' energies, it missed measured formation enthalpies by 0.02 eV per atom on average. Its competing phases and elements may have used any of our builds. Put on one zero, their energies agreed within 0.13 meV per atom in nine of ten, but about one magnetic run in fifty ended in another state."}, "notes": ["A learned potential took the relaxation's first steps, and DFT finished it. No distortion of lower symmetry was looked for, except any that an order of spins or orbitals brings, so the crystal may be unstable against one.", "The values with spin–orbit coupling rest on a further run, with no atom moved and the spins started along c. All the others leave it out. In our tests on six compounds, our DFT code and VASP differed by 0.01 eV per atom on average in the coupling's effect on the formation energy.", "The hull is built from a list of measured and predicted phases of these elements, in the same method. Most of those were relaxed by a learned potential and then loosely by DFT, which in a few left the potential's cell as it was.", "The energies of the metals with a U, and of O₂, F₂ and Cl₂, each have a shift that is fitted to measured formation enthalpies.", "The states at the Fermi level are averaged over about 0.1 eV.", "The formation energy is relative to bcc Ba, Cu's fitted energy, fcc Pt and O₂'s fitted energy.", "Our list of phases has no other structure of this formula, so none was compared.", "r²SCAN+U can choose the wrong magnetic order, or give one to a crystal that really has none."], "caution": "Some of these results are doubtful; see the notes after them.", "structure": {"cell": {"a": 5.705, "c": 5.098}, "sites": [["Ba", "2d", "1/3", "2/3", 0.2388], ["Cu", "1a", 0, 0, 0], ["Pt", "1b", 0, 0, 0.5], ["O", "6i", 0.1548, 0.8452, 0.7492]], "relaxed_in": "r²SCAN+U (U = 3 eV on Cu)", "before_relaxation": {"source": "a calculated one from the Alexandria database", "space_group": "P-3m1", "cell": {"a": 5.764, "c": 5.206}, "sites": [["Ba", "2d", "1/3", "2/3", 0.2315], ["Cu", "1a", 0, 0, 0], ["Pt", "1b", 0, 0, 0.5], ["O", "6i", 0.1538, 0.8462, 0.7547]]}}, "values": {"formation_energy_eV_per_atom": -1.678, "energy_above_hull_meV_per_atom": 63, "band_gap_eV": 0.0, "states_at_fermi_level_per_eV_per_atom": 0.44, "unenhanced_sommerfeld_coefficient_mJ_per_K2_per_mol_of_atoms": 1.05, "density_g_per_cm3": 7.27, "volume_Å3_per_atom": 14.37, "magnetic_order": "ferromagnetic", "kind_of_order_is_decided_in_this_method": false, "net_moment_μB_per_formula_unit": 1.51, "formation_energy_with_spin_orbit_eV_per_atom": -1.695, "band_gap_with_spin_orbit_eV": 0.0, "states_at_fermi_level_with_spin_orbit_per_eV_per_atom": 0.17, "dimensions_of_bonding": 3, "is_polar": false, "nearest_neighbours_Å": {"Cu–O": 1.99, "Pt–O": 1.99, "Ba–O": 2.86}, "neighbours": {"Ba": "12 O (6 at 2.86, 3 at 3.06 and 3 at 3.14 Å) [BaO₁₂ anticuboctahedron]", "Cu": "6 O at 1.99 Å [CuO₆ octahedron, angles 83 to 97°]", "Pt": "6 O at 1.99 Å [PtO₆ octahedron, angles 84 to 96°]", "O": "1 Pt at 1.99 Å, 1 Cu at 1.99 Å (Pt–O–Cu 80°) and 4 Ba (2 at 2.86, 1 at 3.06 and 1 at 3.14 Å)"}, "shortest_distances_of_other_pairs_Å": {"Cu–Pt": 2.55, "Ba–Cu": 3.51, "Ba–Pt": 3.55}, "lowest_mixture_of_other_formulas": [{"formula": "BaPtO3", "space_group": "P6_3cm", "share_of_atoms": 0.5, "formation_energy_eV_per_atom": -1.827, "structure_is_by_analogy": true}, {"formula": "BaCu2O4", "space_group": "Cmmm", "share_of_atoms": 0.35, "formation_energy_eV_per_atom": -1.426, "structure_is_from": "our own calculations"}, {"formula": "BaO2", "space_group": "I4/mmm", "share_of_atoms": 0.15, "formation_energy_eV_per_atom": -2.186, "structure_is_from": "the Materials Project"}], "energy_above_that_mixture_meV_per_atom": 63}, "notes_on_the_results": {"notes": ["Another state ties with parallel spins, which are shown by convention.", "Through its 12 O, Ba shares faces with 8 Ba, 3 Cu and 3 Pt, and corners with 6 Ba, 3 Cu and 3 Pt. Through its 6 O, Cu shares faces with 6 Ba and 2 Pt, and corners with 6 Ba. Through its 6 O, Pt shares faces with 6 Ba and 2 Cu, and corners with 6 Ba.", "The magnetic order is undecided, since the lowest states are too close to rank with confidence.", "Occupations of the d shells' natural orbitals, out of 1 for each spin, with U = 3 eV on Cu: Cu, majority 1.00 × 3, 0.97 × 2 and minority 1.00 × 3, 0.61 × 2.", "The electrons with a U may settle in several states, and this is the lowest that a search found in this cell.", "The crystal comes out as a metal with its U, which suits insulators: a U favours moments, and an order of charges or orbitals that would open a gap can be missed."]}, "run_times": {"relaxation_and_ground_state": ["The learned potential PET-MAD, first guess at the structure, which DFT may not use (10 atoms): 14 s on 4 vCPUs (AMD EPYC).", "Our DFT code, r²SCAN+U single point, 21 runs (10 atoms): from 8 s (48 k-points, spin-polarised, light settings) to 24 s (80 k-points, spin-polarised) on 4 vCPUs (AMD EPYC), summing to 5.6 min.", "Our DFT code, r²SCAN+U single point, 7 runs (spin-polarised): from 12 s (20 atoms, 90 k-points, light settings) to 49 s (20 atoms, 500 k-points) on 16 vCPUs (AMD EPYC), summing to 2.6 min.", "Our DFT code, r²SCAN+U search for the lowest filling of the orbitals, 2 runs (10 atoms, 18 k-points, spin-polarised, light settings): 11 to 34 s each on 4 vCPUs (AMD EPYC).", "Our DFT code, r²SCAN+U relaxation (10 atoms, 336 k-points, spin-polarised, 7 steps): 24 s on 16 vCPUs (AMD EPYC).", "Our DFT code, r²SCAN+U single point with band energies, 2 runs (10 atoms, 10×10×10 k-mesh, spin-polarised): 18 s (bands at 9 k-points) and 29 s (bands at 162 k-points) on 16 vCPUs (AMD EPYC).", "Our DFT code, r²SCAN+U single point with density of states (10 atoms, 150 k-points, 1,200-point k-mesh for the density of states, spin-polarised): 21 s on 16 vCPUs (AMD EPYC).", "Our DFT code, r²SCAN+U+SOC single point with density of states (10 atoms, 150 k-points, 1,200-point k-mesh for the density of states): 31 s on 16 vCPUs (AMD EPYC).", "Together these used 1.7 vCPU-hours."]}}